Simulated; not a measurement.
{"formula": "BaGa2Ge2O8", "space_group": "C2/c", "property": "relaxed structure and formation energy", "method": {"name": "r²SCAN", "program": "dft", "known_error": "On oxides and halides in our tests, it missed measured formation enthalpies by 0.07 eV per atom and volumes by 1% on average. Its competing phases and elements may have used any of our builds. Put on one zero, their energies agreed within 0.13 meV per atom in nine of ten, but about one magnetic run in fifty ended in another state."}, "notes": ["A learned potential took the relaxation's first steps, and DFT finished it. No distortion of lower symmetry was looked for, except any that an order of spins or orbitals brings, so the crystal may be unstable against one.", "The hull is built from a list of measured and predicted phases of these elements, in the same method. Most of those were relaxed by a learned potential and then loosely by DFT, which in a few left the potential's cell as it was.", "A label such as Ga1 counts that element's sites, in the structure's order.", "The formation energy is relative to bcc Ba, α-Ga, diamond Ge and O₂ molecules.", "A real form can lie above another if it is made at high pressure or temperature. DFT can also misrank two forms, as r²SCAN puts rutile above anatase, and hcp Co above bcc.", "The gap in r²SCAN is typically 20 to 30% too narrow, by our tests."], "caution": "Some of these results are doubtful; see the notes after them.", "structure": {"cell": {"a": 13.833, "b": 13.563, "c": 8.93, "beta": 101.08}, "sites": [["Ba", "8f", 0.1839, 0.2497, 0.2089], ["Ga", "8f", 0.0762, 0.1275, 0.5257], ["Ga", "8f", 0.134, 0.4319, 0.8858], ["Ge", "8f", 0.0769, 0.3651, 0.5183], ["Ge", "8f", 0.1419, 0.0706, 0.8964], ["O", "8f", 0.0501, 0.3714, 0.9937], ["O", "8f", 0.0572, 0.1218, 0.9974], ["O", "8f", 0.1043, 0.2486, 0.4527], ["O", "8f", 0.1203, 0.4357, 0.381], ["O", "8f", 0.1305, 0.0565, 0.3876], ["O", "8f", 0.1455, 0.3784, 0.7024], ["O", "8f", 0.146, 0.1237, 0.7202], ["O", "8f", 0.2487, 0.3792, 0.9973]], "relaxed_in": "r²SCAN", "before_relaxation": {"source": "a measured one from the Crystallography Open Database", "space_group": "C2/c", "cell": {"a": 13.787, "b": 13.525, "c": 8.893, "beta": 101.04}, "sites": [["Ba", "8f", 0.183, 0.2496, 0.2088], ["Ga", "8f", 0.0762, 0.1281, 0.5247], ["Ga", "8f", 0.1349, 0.432, 0.886], ["Ge", "8f", 0.0766, 0.3657, 0.5182], ["Ge", "8f", 0.1415, 0.07, 0.8946], ["O", "8f", 0.0513, 0.3729, 0.993], ["O", "8f", 0.0562, 0.1213, 0.9947], ["O", "8f", 0.1031, 0.2491, 0.4521], ["O", "8f", 0.1207, 0.4358, 0.3807], ["O", "8f", 0.1293, 0.0572, 0.3864], ["O", "8f", 0.1453, 0.3786, 0.703], ["O", "8f", 0.1465, 0.1226, 0.7182], ["O", "8f", 0.2497, 0.3795, 0.998]]}}, "values": {"formation_energy_eV_per_atom": -2.197, "energy_above_hull_meV_per_atom": 16, "cohesive_energy_eV_per_atom": 5.14, "band_gap_eV": 4.12, "gap_is_direct": false, "least_direct_gap_eV": 4.14, "density_g_per_cm3": 4.44, "volume_Å3_per_atom": 15.81, "magnetic_order": "none", "dimensions_of_bonding": 3, "is_polar": false, "nearest_neighbours_Å": {"Ge–O": 1.73, "Ga–O": 1.81, "Ba–O": 2.62}, "neighbours": {"Ba": "9 O at 2.62 to 3.23 Å [1 more O at 3.78 Å]", "Ga1 and Ga2": "4 O at 1.81 to 1.85 Å [GaO₄, with angles of 95 to 118°]", "Ge1 and Ge2": "4 O at 1.73 to 1.76 Å [GeO₄ tetrahedron, angles 98 to 118°]", "O1, O2, O3, O6 and O7": "1 Ge at 1.74 to 1.75 Å, 1 Ga at 1.82 to 1.84 Å (Ge–O–Ga 128 to 140°) and 1 Ba at 2.62 to 2.92 Å", "O4 and O5": "1 Ge at 1.73 to 1.75 Å, 1 Ga at 1.81 to 1.84 Å (Ge–O–Ga 123 to 125°) and 1 Ba at 3.16 to 3.23 Å", "O8": "1 Ge at 1.76 Å, 1 Ga at 1.85 Å (Ge–O–Ga 134°) and 2 Ba at 2.82 and 2.85 Å"}, "shortest_distances_of_other_pairs_Å": {"Ga–Ge": 3.13, "Ba–Ge": 3.66, "Ba–Ga": 3.73}, "lowest_mixture_of_other_formulas": [{"formula": "BaGe4O9", "space_group": "P321", "share_of_atoms": 0.489, "formation_energy_eV_per_atom": -2.097, "structure_is_from": "the Materials Project"}, {"formula": "Ba3Ga10GeO20", "space_group": "C2/m", "share_of_atoms": 0.475, "formation_energy_eV_per_atom": -2.319, "structure_is_by_analogy": true}, {"formula": "Ga2O3", "space_group": "C2/m", "share_of_atoms": 0.035, "formation_energy_eV_per_atom": -2.087, "structure_is_from": "the Materials Project"}], "energy_above_that_mixture_meV_per_atom": 5}, "measured": ["Measured at an unlisted temperature: a = 13.787 Å, b = 13.525 Å, c = 8.893 Å and β = 101.04° (Kroll et al., Acta Crystallographica B 34, 359, 1978; COD 2106372). The relaxed volume is 1.0% larger. In the measured cell, the relaxed fractional coordinates put every atom within 0.03 Å of its measured place.", "Measured: volume 15.65 Å³/atom (diffraction)."], "notes_on_the_results": {"notes": ["Through its 9 O, Ba shares edges with 1 Ba, 3 Ga and 3 Ge, and corners with 3 Ga and 3 Ge. Through its 4 O, Ga1 shares an edge with 1 Ba, and corners with 2 Ba and 4 Ge. Through its 4 O, Ga2 shares edges with 2 Ba, and corners with 1 Ba and 4 Ge. Through its 4 O, Ge1 shares an edge with 1 Ba, and corners with 2 Ba and 4 Ga. Through its 4 O, Ge2 shares edges with 2 Ba, and corners with 1 Ba and 4 Ga.", "The crystal lies 16 meV per atom above another structure of this formula, a measured one (COD 2106905) in space group P2_1/c. That structure has a formation energy of −2.213 eV per atom and 15.8 Å³ per atom, and is listed with 52 atoms in its primitive cell. On its own mesh of k-points, that structure's gap is 4.1 eV in r²SCAN.", "The relaxed crystal is itself among the listed phases, one from the Materials Project, and the Materials Project or the COD lists a sample in its space group.", "No moments survive from a start with parallel spins.", "The band gap is indirect, from the zone-boundary point k = (1, 0, 0) to Γ. The least direct gap lies at Γ. Here k is in the reciprocal axes of the conventional cell."]}, "run_times": {"relaxation_and_ground_state": ["The learned potential PET-MAD, first guess at the structure, which DFT may not use (52 atoms): 30 s on 4 vCPUs (AMD EPYC).", "r²SCAN single point, 2 runs (52 atoms): 17 s (12 k-points, spin-polarised) and 23 s (54 k-points) on 16 vCPUs (AMD EPYC).", "r²SCAN relaxation (52 atoms, 12 k-points, 5 steps): 17 s on 16 vCPUs (AMD EPYC).", "r²SCAN single point with band energies, 2 runs (52 atoms, 12 k-points): 30 s (bands at 36 k-points) and 57 s (bands at 49 k-points) on 16 vCPUs (AMD EPYC).", "Together these used 40 vCPU-minutes."]}}